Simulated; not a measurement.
{"material": "amorphous Ga₂O₃", "defect": "N in place of O", "method": "These results are calculated by density functional theory, in the hybrid HSE06 unless a key names another functional. The film is modelled by 6 periodic cells, with no surface, which were chosen from 8 for a low energy and a wide gap. First the learned potential PET-MAD-S 1.6 quenched them from the melt at about 50 K/ps, with springs to keep hot anions from pairing. r²SCAN then aged each by keeping whichever of over 100 local disturbances lowered it, and r²SCAN+rVV10 relaxed it to zero stress. Plain r²SCAN then relaxed its atoms once more. Each site is a random O atom of a cell. The film only relaxes about the defect, and isn't melted or annealed with it, so an impurity that was there during growth may be bonded otherwise. Our plane-wave PAW DFT code relaxed each charge at fixed volume and spin, first in r²SCAN (500 eV) from distorted starts and from the neighbouring charges' structures, and then in HSE06 (450 eV) from the best of those, at the k-point (¼, ¼, ¼), with Γ too for the band edges. Spin–orbit coupling and zero-point motion are left out. Charged cells have Kumagai and Oba's correction, and vertical levels that of Gake et al., both in our own code, with the film's dielectric constants from perturbation theory in r²SCAN, at Γ in one to three of its cells.", "known_error": "In our tests, mostly on vacancies, H and main-group guests in oxides and nitrides, a site's thermodynamic level in HSE06 moved by 0.05 eV in VASP at the same structures (root mean square), by 0.2 in a cell four times as large, and by 0.2 with 60% more starts, which moved a mean of six sites by 0.1. Most hardly moved, and a few by 1 eV or more. Those starts moved HSE06's vertical levels by 0.4 eV, and formation energies in both HSE06 and r²SCAN by 0.2, apart from two sites in Si₃N₄. Where we compared them, HSE06's gaps of such cells lay from about 1.5 eV under measured ones (SiO₂ and AlN) to about 1 over (Nb₂O₅), so whether a level near an edge is in a real film's gap isn't settled.", "check_against_measurements": "In HSE06, eleven vertical levels in amorphous oxides were 0.9 eV from measured absorption, photoemission and detrapping energies (root mean square), which misses our bar of 0.6, though an absorption also has the attraction that these leave out. The error in a change was 1.2 eV, against 2.1 for predicting none. HSE06's thermodynamic levels in two silicate glasses failed against redox potentials in melts: under 80% of pairs were in order, and changes were worse than predicting none. A melt compensates each charge and these cells don't, and the errors follow the defect's charge, by about 1 eV for each unit.", "definitions": "A level is the Fermi level at which two relaxed charges are equal in energy, whatever barrier lies between them. A vertical level keeps the atoms of its first charge, and has no attraction between electron and hole. Each method's edges are its own highest filled and lowest empty levels of the same cell with nothing added. They can be tail states, and they and the film's own traps can lie on the miscoordinated atoms that a fast quench leaves. U is the level at which a charge gains an electron less that at which it loses one. It is given only at sites where every carrier is on or beside the defect, so its mean needn't be the difference of the mean levels. A carrier counts as spread if under about half of it lies in a sphere of 15 atoms' volume. So small a cell can't hold a shallow, hydrogen-like state. A state with no unpaired electron is spin-restricted. Each method has its own state of each charge, which is the lowest that it found, except that one with a spread carrier has to be 0.7 eV lower to count, and one with a carrier trapped elsewhere 0.5 eV. Charges that weren't tried can be lower, as the film itself can trap further carriers. A bond is any contact within 0.45 Å of the covalent radii's sum that no third atom bridges at over 80°. Formation energies have the Fermi level at the method's own valence edge, and exchange atoms with N₂ molecules and O₂ molecules. They leave out what the glass itself gained, where undoing the defect shows a gain. An atom's spin or share is that in its Voronoi cell.", "charges_tried": ["+1", "0", "−1"], "site": "2 of 6", "place_angstrom": [1.88, 8.6, 6.65], "bonds_of_the_O_that_was_there_in_r2scan": "Ga at 1.90, Ga at 1.91, Ga at 2.05, Ga at 2.07 Å", "the_host_cells_atoms_by_number_of_bonds_in_r2scan": {"Ga": {"4": 19, "5": 19, "6": 4}, "O": {"2": 2, "3": 53, "4": 8}}, "structure_before_relaxing_made_from_the_r2scan_host": {"lattice_angstrom": [[10.772, 0.074, 0.26], [0.074, 10.744, 0.221], [0.26, 0.223, 10.659]], "positions_angstrom": {"Ga1": [8.66, 9.15, 8.93], "Ga2": [5.09, 0.14, 0.2], "Ga3": [2.61, 4.61, 4.23], "Ga4": [6.27, 3.37, 10.54], "Ga5": [1.39, 2.46, 10.1], "Ga6": [2.58, 6.67, 6.36], "Ga7": [7.23, 2.0, 4.93], "Ga8": [5.84, 1.56, 8.2], "Ga9": [10.03, 5.46, 1.34], "Ga10": [8.7, 2.37, 1.81], "Ga11": [0.92, 3.1, 2.36], "Ga12": [4.63, 1.23, 5.63], "Ga13": [4.9, 5.85, 9.79], "Ga14": [5.24, 5.26, 2.27], "Ga15": [0.95, 8.96, 5.02], "Ga16": [7.4, 4.46, 7.57], "Ga17": [3.65, 9.39, 5.98], "Ga18": [5.76, 6.94, 7.0], "Ga19": [5.61, 9.08, 8.8], "Ga20": [10.11, 10.98, 7.26], "Ga21": [9.74, 5.95, 9.29], "Ga22": [10.93, 10.79, 10.36], "Ga23": [0.41, 8.39, 1.91], "Ga24": [4.31, 2.28, 2.69], "Ga25": [1.49, 1.57, 4.85], "Ga26": [3.27, 7.55, 3.47], "Ga27": [2.95, 7.79, 0.25], "Ga28": [2.09, 5.26, 9.38], "Ga29": [6.81, 7.63, 3.38], "Ga30": [5.12, 10.07, 3.13], "Ga31": [4.14, 4.08, 7.22], "Ga32": [7.16, 9.95, 5.97], "Ga33": [2.99, 10.2, 9.19], "Ga34": [10.86, 6.23, 4.3], "Ga35": [8.72, 1.88, 9.46], "Ga36": [8.7, 7.21, 5.88], "Ga37": [10.79, 3.38, 7.6], "Ga38": [7.86, 4.56, 4.27], "Ga39": [0.92, 8.17, 8.23], "Ga40": [8.25, 9.91, 1.34], "Ga41": [9.87, 0.3, 3.76], "Ga42": [7.17, 7.0, 0.48], "O43": [4.91, 7.31, 8.68], "O44": [9.12, 5.75, 4.71], "O45": [6.49, 4.9, 9.56], "O46": [9.9, 7.72, 8.8], "O47": [0.0, 9.32, 3.41], "O48": [5.4, 2.18, 4.23], "O49": [10.19, 9.26, 0.9], "O50": [7.25, 8.33, 9.73], "O51": [7.67, 6.41, 7.15], "O52": [7.63, 8.35, 4.84], "O53": [10.49, 6.78, 2.52], "O54": [9.76, 1.83, 7.86], "O55": [1.87, 6.68, 4.57], "O56": [4.22, 7.48, 5.95], "O57": [7.63, 2.39, 0.34], "O58": [6.4, 0.94, 6.41], "O59": [3.78, 5.7, 3.22], "O60": [2.92, 0.62, 5.48], "O61": [0.81, 2.96, 5.79], "O62": [2.79, 2.83, 3.59], "O63": [4.08, 10.0, 7.77], "O64": [4.41, 2.29, 7.21], "O65": [3.24, 6.23, 10.67], "O66": [2.99, 4.82, 6.01], "O67": [8.68, 9.83, 7.24], "O68": [0.93, 4.59, 3.46], "O69": [6.25, 10.74, 9.34], "O70": [5.49, 6.38, 0.83], "O71": [2.75, 9.14, 4.31], "O72": [7.65, 3.6, 5.84], "O73": [6.44, 10.37, 1.71], "O74": [6.34, 8.75, 7.12], "O75": [7.81, 8.09, 1.88], "O76": [0.24, 10.02, 8.37], "O77": [5.3, 10.18, 4.97], "O78": [8.8, 10.69, 10.13], "O79": [8.27, 0.46, 4.75], "O80": [1.9, 0.68, 9.81], "O81": [10.39, 1.86, 10.51], "O82": [0.31, 10.75, 5.48], "O83": [5.05, 8.21, 3.03], "O84": [5.1, 2.04, 10.06], "O85": [1.62, 6.39, 7.92], "O86": [5.66, 5.04, 6.9], "O87": [9.98, 3.72, 1.88], "O88": [4.32, 9.54, 10.5], "O89": [10.46, 7.62, 5.7], "O90": [0.43, 1.56, 3.26], "O91": [6.69, 5.75, 3.37], "O92": [9.4, 4.57, 8.15], "O93": [3.77, 4.57, 8.93], "O94": [4.09, 0.6, 1.95], "O95": [7.28, 2.7, 8.48], "O96": [0.46, 5.71, 10.17], "O97": [2.0, 8.68, 9.66], "O98": [8.96, 0.56, 2.13], "O99": [8.76, 5.98, 10.94], "O100": [7.85, 2.97, 3.35], "O101": [5.19, 3.55, 1.62], "O102": [2.24, 8.05, 1.91], "O103": [1.3, 3.58, 8.66], "O104": [1.89, 3.05, 0.83], "N105": [1.88, 8.6, 6.65]}}, "gap_in_hse06_ev": 3.72, "gap_in_r2scan_ev": 2.51, "levels": [{"charges": "+1/0", "above_valence_edge_in_hse06_ev": 2.57, "below_conduction_edge_in_hse06_ev": 1.15, "above_valence_edge_in_r2scan_ev": 1.49}, {"charges": "0/−1", "above_valence_edge_in_hse06_ev": 1.65, "below_conduction_edge_in_hse06_ev": 2.07, "above_valence_edge_in_r2scan_ev": 0.88}, {"charges": "+1/−1", "above_valence_edge_in_hse06_ev": 2.11, "below_conduction_edge_in_hse06_ev": 1.61, "above_valence_edge_in_r2scan_ev": 1.18}], "vertical_levels": [{"from_charge": "0", "to_charge": "−1", "above_valence_edge_in_hse06_ev": 3.2, "below_conduction_edge_in_hse06_ev": 0.52}, {"from_charge": "−1", "to_charge": "0", "above_valence_edge_in_hse06_ev": 0.39, "below_conduction_edge_in_hse06_ev": 3.33}], "u_by_charge_in_hse06_ev": {"0": -0.92}, "states_in_hse06": [{"charge": "+1", "unpaired_electrons": 0, "carriers": "on or beside the defect", "lowest_of_the_charges_tried_at_fermi_levels": "below 2.11 eV", "formation_energy_in_hse06_ev": 2.57, "formation_energy_in_r2scan_ev": 3.56, "correction_included_in_hse06_ev": 0.19, "bonds_of_the_added_N": "O at 1.48, Ga at 1.93, Ga at 1.97, Ga at 2.17 Å", "new_bonds_between_anions": ["O89–N105 at 1.47 Å"], "unpaired_electrons_tried_in_either_method": [0, 2], "starts": {"HSE06": 1, "r²SCAN": 15}, "largest_force_ev_per_angstrom": 0.027, "relaxed_positions_of_atoms_that_moved_over_0.15_angstrom": {"Ga1": [8.85, 9.19, 9.0], "Ga3": [2.66, 4.69, 4.07], "Ga5": [1.41, 2.43, 9.93], "Ga6": [2.44, 6.6, 6.24], "Ga11": [0.93, 3.15, 2.16], "Ga12": [4.41, 1.12, 5.63], "Ga14": [5.43, 5.22, 2.28], "Ga15": [1.53, 9.72, 5.02], "Ga17": [4.38, 9.03, 5.93], "Ga18": [5.76, 6.74, 7.05], "Ga19": [5.79, 8.95, 8.86], "Ga23": [0.48, 8.53, 2.04], "Ga25": [1.35, 1.95, 4.74], "Ga26": [3.37, 7.51, 3.36], "Ga27": [2.85, 7.82, 0.14], "Ga29": [6.96, 7.64, 3.43], "Ga33": [3.04, 10.16, 8.97], "Ga36": [8.8, 7.25, 6.03], "Ga38": [8.0, 4.59, 4.37], "Ga39": [0.82, 8.07, 8.12], "O44": [9.25, 5.83, 4.83], "O47": [0.31, 9.55, 3.54], "O52": [7.79, 8.38, 4.9], "O53": [10.48, 6.92, 2.56], "O55": [1.97, 6.59, 4.39], "O56": [4.22, 7.2, 6.03], "O59": [3.94, 5.7, 3.17], "O60": [2.67, 0.72, 5.07], "O61": [0.57, 3.28, 5.65], "O62": [2.75, 2.92, 3.43], "O63": [3.73, 10.09, 7.33], "O64": [4.26, 2.2, 7.2], "O68": [0.98, 4.67, 3.21], "O69": [6.1, 10.7, 9.24], "O71": [3.16, 9.05, 4.42], "O74": [6.08, 8.78, 6.97], "O76": [-0.03, 9.93, 8.4], "O77": [5.47, 10.2, 4.86], "O80": [1.94, 0.66, 9.58], "O82": [0.24, 11.08, 5.52], "O83": [5.2, 8.17, 3.05], "O86": [5.65, 4.87, 6.95], "O88": [4.27, 9.49, 10.34], "O89": [10.67, 7.55, 5.86], "O90": [0.34, 1.71, 3.17], "O91": [6.86, 5.77, 3.4], "O97": [1.97, 8.7, 9.46], "O104": [1.87, 3.1, 0.63], "N105": [1.01, 8.23, 6.2]}}, {"charge": "0", "unpaired_electrons": 1, "carriers": "on or beside the defect", "formation_energy_in_hse06_ev": 5.13, "formation_energy_in_r2scan_ev": 5.05, "bonds_of_the_added_N": "Ga at 1.89, Ga at 1.92, Ga at 1.97 Å", "atoms_with_most_spin": [{"atom": "N105", "spin": 0.83}], "unpaired_electrons_tried_in_either_method": [1], "starts": {"HSE06": 2, "r²SCAN": 13}, "largest_force_ev_per_angstrom": 0.016, "relaxed_positions_of_atoms_that_moved_over_0.15_angstrom": {"Ga6": [2.65, 6.53, 6.35], "Ga30": [4.49, 9.95, 3.4], "O71": [2.9, 9.18, 4.21], "O77": [5.21, 10.15, 5.1], "N105": [1.83, 8.78, 6.64]}}, {"charge": "−1", "unpaired_electrons": 0, "lowest_of_the_charges_tried_at_fermi_levels": "above 2.11 eV", "formation_energy_in_hse06_ev": 6.78, "formation_energy_in_r2scan_ev": 5.92, "correction_included_in_hse06_ev": 0.13, "bonds_of_the_added_N": "Ga at 1.85, Ga at 1.88, Ga at 1.92, Ga at 1.98 Å", "unpaired_electrons_tried_in_either_method": [0], "starts": {"HSE06": 1, "r²SCAN": 8}, "largest_force_ev_per_angstrom": 0.01, "relaxed_positions_of_atoms_that_moved_over_0.15_angstrom": {"Ga30": [4.49, 9.96, 3.4], "O71": [2.91, 9.18, 4.17], "O77": [5.21, 10.16, 5.1]}}]}